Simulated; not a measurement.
{"defect": "interstitial H", "place": "3.4 Å into the amorphous SiO₂ from interface 1, Si(111) under SiO₂", "stack": "SiO₂ on Si(111)", "series": ["interstitial H in a stack of SiO₂ on Si(111), by its depth at interface 1, Si(111) under SiO₂"], "model": "The clean cell has 273 atoms and is 11.5 × 13.3 Å in the plane. It repeats 18 Å of Si and 12 Å of amorphous SiO₂, with no vacuum. In the plane the Si has r²SCAN's lattice constant (a = 5.444 Å). The film is one small, fully bonded network of about 2.3 g/cm³, which stands in for the glass. The channel's atoms with one, two and three bonds to O number 10, 1 and 0 at interface 1, and 10, 0 and 0 at interface 2. The cell is one of 48 networks that were annealed by switching bonds under a model of springs, with six H atoms on chosen sorts of site. The learned potential PET-MAD relaxed the lowest, and r²SCAN chose among eight for a low energy, a clean gap, a small field in the channel and a usual density. The cell was aged until 47 anneals and pushes with PET-MAD proposed nothing that r²SCAN put 0.01 eV lower. r²SCAN then relaxed its atoms and its period. A real interface has many local structures, and this is only one.", "method": "Plane-wave PAW DFT in our DFT code, with waves that fade out about a cutoff of 510 eV and end at 561, the one k-point (¼, ¼, ¼) and 0.01 eV of Gaussian smearing. The meta-GGA r²SCAN and the screened hybrid HSE06 each relaxed all the atoms, at a fixed lattice. The learned potential PET-MAD, which knows no charge, relaxed 74 starts near this site and proposed 32 forms. Rough neutral single points, and then the relaxed states' orbitals, suggested which charges could be stable with the Fermi level between about -1.6 and 2.7 eV on HSE06's scale below. No charge past ±4 was tried, nor past ±2 in a cell that differs from the clean one only by an O atom or an added H. r²SCAN relaxed the likeliest forms, and some that were built by rule, with the charge +1, 0 or −1. In each charge that it held, it also relaxed any new form among the lowest two that another learned potential found from those forms and 32 or more distortions. That search had two rounds, whose starts and forms are counted together, repeats included. The second had more and other distortions, and handed up to twice as many forms to r²SCAN. A state had counted only by a dangling bond that the defect had made further out, so its charge and those beside it then had two more rounds of the search from distortions. HSE06 relaxed the lowest of them and further starts, with the charge +1, 0 or −1. Each charge's lowest state was then solved again, in every functional, with a free spin and a search for lower electronic states. A charge counts only if it stays at the defect. Its periodic images are removed by this study's own solution of Komsa and Pasquarello's model, with a Gaussian charge and a fitted dipole between layers of calculated permittivity, lined up at the far atoms. As a check, HSE06 relaxed each state again in a cell of twice the area, without that search. A layer's band edges are calculated apart, in the same functional on a k-mesh, and lined up by the potential at its inner atoms. They are the bulk material's, and lack a thin layer's confinement, though a monolayer's are those of the lone sheet. A crystal's have r²SCAN's shift from spin–orbit coupling, which nothing else has, and a glass's lie in the tails of its bands. No energy has vibrations or temperature.", "known_errors": "Against 10 measured levels of dangling bonds at Si and SiC under SiO₂, HSE06 was 0.58 eV off on average (28% of the gap). That failed our check, as it did no better between like cases than predicting no change. On Si its +1/0 levels were on average 0.31 eV too low (28%), and its 0/−1 levels 0.13 eV too high (12%). On SiC those of a C adatom over a second-layer C, which may not be the measured centre, were 2.01 eV too high (62%). Against 46 measured levels of main-group defects in bulk crystals, placed in the middle of such stacks' channels, HSE06 gave a value for 43, and was 0.13 eV off on average (7% of the gap). That missed our marks, but beat predicting no change between like cases. Against 24 measured levels of transition metals placed likewise, HSE06 was 0.18 eV off on average (13% of the gap). That passed our check. Against 9 measured levels in insulators, which are less surely assigned, HSE06 gave a value for 7, and was 0.54 eV off on average (8% of the insulator's calculated gap), mostly too low. That missed our marks, but beat predicting no change between like cases. Against 36 measured valence offsets at insulators, HSE06 was 0.73 eV off on average (36% of their size), mostly too low. That missed our marks, but beat predicting no change between like cases. HSE06's isotropic hyperfine couplings were a median of 22% from 9 measured ones. That missed our marks, but beat predicting no change between like cases. This stack's HSE06 barrier for holes from Si into amorphous SiO₂, as a mean over its interfaces, is 0.90 eV (20%) under the median of 4 laboratories' measurements. This stack's HSE06 barrier for electrons from the valence edge of Si into amorphous SiO₂, as a mean over its interfaces, is 0.34 eV (8%) under the median of 2 laboratories' measurements. A 4×4 k-mesh moved r²SCAN's formation energies of seven defects by up to 0.03 eV (about 1%) in a stack on Si that is 12 Å wide, and a Si vacancy's by 0.18 eV (about 5%) in one of 11 Å. The search for forms had one round unless the method says two, and it can miss a lower one, above all in a glass. After one round, a harder search put some charge over 0.1 eV lower in r²SCAN in 18 of 70 random defects, by 0.55 eV on average (19% of those formation energies) and up to 1.3. After two, a third round did so in 8 of 50 others, by 0.47 eV on average (23% of those formation energies) and up to 1.0. A state with fewer than two unpaired electrons had our DFT code's light search for lower electronic states, and its standard one lowered none of 180 such states. In 139 defects, VASP's r²SCAN levels on the same structures differed by 0.02 eV on average (0.8% of the first layer's HSE06 gap).", "notes": ["In HSE06 these atoms have left their sites in the clean stack, by up to 2.0 Å: in charge −1, O208. The energies and levels of such a charge include that rearrangement.", "In charge 0 the atoms ended in different forms in HSE06 and r²SCAN, so part of their difference is one of structure.", "In HSE06's charge 0 the defect's rebonding has left Si143 short of a bond, about 7 Å away and 1.3 Å into the Si from interface 1, Si(111) under SiO₂. In charge 0 an unpaired electron is centred there. In HSE06's charge −1 the defect's rebonding has left Si128 short of a bond, about 6 Å away and 1.6 Å into the Si from interface 1, Si(111) under SiO₂. A carrier on such an atom counts as staying at the defect, but the place given and the model of the images don't follow it there. ", "In HSE06's charge 0 the H is no atom or hydride, but still a proton on an anion, and each electron beyond charge +1 lies on the stack's own atoms beside it.", "The defect may have further levels in its own layer's wider gap, since a charge whose orbital lies in the bands of Si can't be kept on it here.", "At a level outside the gap of Si, one of the two charges would in time give its carrier to those bands. It stays at the defect here, since this thin cell's gap is wider or its own atoms hold it."], "conventions": "Edges, levels and orbitals count from each functional's own valence edge of Si, where that layer comes nearest to the defect. A formation energy has the Fermi level there, and exchanges atoms with H₂ molecules. Atoms keep their numbers in the clean stack. The near atoms' places count from the defect's centre, with z across the layers. Each is at its periodic image nearest that, so a bond may cross the cell's edge. An IAO charge is an atom's charge in our DFT code's intrinsic atomic orbitals. A distortion includes any shift of whole layers against each other, which so small a cell can exaggerate.", "band_edges_eV": {"HSE06": {"Si": {"valence": 0.0, "conduction": 1.13}, "amorphous SiO₂": {"valence": -3.54, "conduction": 3.93}}, "HISS": {"Si": {"valence": 0.0, "conduction": 1.41}, "amorphous SiO₂": {"valence": -4.04, "conduction": 4.5}}, "TASK": {"Si": {"valence": 0.0, "conduction": 1.0}, "amorphous SiO₂": {"valence": -3.31, "conduction": 5.19}}, "r²SCAN": {"Si": {"valence": 0.0, "conduction": 0.76}, "amorphous SiO₂": {"valence": -2.97, "conduction": 3.4}}, "G₀W₀ from HSE06, in the bulk crystal, on HSE06's scale, with no like correction to the defect's levels": {"known_error": "G₀W₀'s edges aren't shown to be better than the hybrids'. It has no vertex terms or vibrations, its gap of Si is 1.41 eV, or 26% over the 1.12 measured at room temperature, and a start from r²SCAN made seven crystals' gaps 6 to 15% narrower.", "Si": {"valence": -0.55, "conduction": 0.86}}}, "lowest held charges as the Fermi level rises through the gap of Si": {"HSE06": ["+1", "−1"], "HISS": ["+1"], "TASK": ["+1", "−1"], "r²SCAN": ["+1"]}, "charge_transition_levels": [{"charges": "+1/0", "eV": {"HSE06": 1.63, "HISS": 1.81, "TASK": 1.51, "r²SCAN": 1.23}, "against Si": {"over the conduction edge": ["HSE06", "HISS", "TASK", "r²SCAN"]}, "in_HSE06": {"both_charges_can_be_the_lowest": false, "mass_weighted_distortion_angstrom_root_u": 11.5, "note": "The two charges differ in their bonds, so the distortion and any relaxation energy include that rebonding, which may have a barrier.", "from the edges of Si, eV": {"over_valence": 1.63, "under_conduction": -0.51}, "from the edges of amorphous SiO₂, eV": {"over_valence": 5.17, "under_conduction": 2.3}, "at the fixed atoms of charge 0": {"vertical_level_eV": 0.35, "relaxation_energy_eV": 1.28}, "eV in a cell of twice the area": 1.64}}, {"charges": "+1/−1", "eV": {"HSE06": 1.12, "HISS": 1.41, "TASK": 0.69, "r²SCAN": 0.77}, "against Si": {"in the gap": ["HSE06", "TASK"], "over the conduction edge": ["HISS", "r²SCAN"]}, "in_HSE06": {"both_charges_can_be_the_lowest": true, "mass_weighted_distortion_angstrom_root_u": 15.5, "note": "The two charges differ in their bonds, so the distortion and any relaxation energy include that rebonding, which may have a barrier.", "from the edges of Si, eV": {"over_valence": 1.12, "under_conduction": 0.01}, "from the edges of amorphous SiO₂, eV": {"over_valence": 4.66, "under_conduction": 2.81}, "eV in a cell of twice the area": 1.12}}, {"charges": "0/−1", "eV": {"HSE06": 0.61, "HISS": 1.0, "TASK": -0.13, "r²SCAN": 0.31}, "against Si": {"in the gap": ["HSE06", "HISS", "r²SCAN"], "under the valence edge": ["TASK"]}, "in_HSE06": {"both_charges_can_be_the_lowest": false, "mass_weighted_distortion_angstrom_root_u": 19.6, "note": "The two charges differ in their bonds, so the distortion and any relaxation energy include that rebonding, which may have a barrier.", "from the edges of Si, eV": {"over_valence": 0.61, "under_conduction": 0.52}, "from the edges of amorphous SiO₂, eV": {"over_valence": 4.15, "under_conduction": 3.32}, "eV in a cell of twice the area": 0.6}}], "U = E(q+1) + E(q−1) − 2E(q), in eV, by q": {"0": {"HSE06": -1.02, "HISS": -0.81, "TASK": -1.64, "r²SCAN": -0.92}}, "charge_states": [{"charge": "+1", "formation_energy_eV": {"HSE06": 0.43, "HISS": 0.26, "r²SCAN": 0.79}, "in_HSE06": {"net_spin_moment_mu_B": 0, "atoms": [{"atom": "H274", "bonds_angstrom": {"O208": 1.019}, "iao_charge": 0.41}], "new_bonds_angstrom": {"O208–H274": 1.02}, "largest_move_of_a_host_atom_angstrom": {"within 5 Å": 0.22, "beyond": 0.21}, "included_correction_for_periodic_images_eV": 0.13, "near_atoms_angstrom": {"H274": [-0.22, 0.02, 0.02], "O208": [0.03, -0.32, -0.91], "O233": [-1.12, 0.57, 1.14], "Si178": [1.71, -0.57, -1.26], "Si186": [-1.38, -0.18, -1.91], "O220": [2.12, -1.3, 0.09], "O239": [-2.54, -0.02, -0.81], "Si179": [-2.66, 0.07, 0.81], "O199": [2.47, 0.84, -1.39], "Si182": [-0.75, 1.41, 2.5], "O228": [-0.9, 1.07, -2.8], "O245": [0.65, 0.83, 3.1], "O217": [1.67, -1.44, -2.6], "O215": [-2.71, -1.33, 1.58], "O241": [1.88, -1.51, 2.7], "Si157": [2.59, -2.11, 1.41], "O251": [-0.61, -1.39, 3.3]}}, "change of HSE06's formation energy in a cell of twice the area, eV": 0.01, "higher_forms_without_the_electronic_search": {"r²SCAN": [{"eV_higher": 0.07, "net_spin_moment_mu_B": 0, "new_bonds_angstrom": {"O233–H274": 1.05}}, {"eV_higher": 0.74, "net_spin_moment_mu_B": 0, "new_bonds_angstrom": {"O220–H274": 0.98}}, {"eV_higher": 0.92, "net_spin_moment_mu_B": 0, "new_bonds_angstrom": {"Si186–O235": 1.83, "O208–H274": 0.97}, "broken_bonds_angstrom": {"Si186–O208": 2.6}}, {"eV_higher": 1.27, "net_spin_moment_mu_B": 0, "new_bonds_angstrom": {"Si139–O208": 1.65, "Si186–H274": 1.46}, "broken_bonds_angstrom": {"Si128–Si139": 3.58, "Si186–O208": 3.16}}, {"eV_higher": 2.81, "net_spin_moment_mu_B": 0}]}}, {"charge": "0", "formation_energy_eV": {"HSE06": 2.06, "HISS": 2.07, "r²SCAN": 2.02}, "in_HSE06": {"net_spin_moment_mu_B": 1, "atoms": [{"atom": "H274", "bonds_angstrom": {"O208": 0.965}, "iao_charge": 0.4}, {"atom": "Si143", "bonds_angstrom": {"Si124": 2.294, "Si123": 2.31, "Si128": 2.326}, "bond_angles_degrees": [114.5, 114.5, 116.1], "iao_charge": -0.03, "iao_charge_in_the_clean_stack": 0.58}, {"atom": "O235", "bonds_angstrom": {"Si156": 1.63, "Si186": 1.649}, "bond_angles_degrees": [136.0], "iao_charge": -0.93, "iao_charge_in_the_clean_stack": -0.89}, {"atom": "Si186", "bonds_angstrom": {"O239": 1.615, "O273": 1.622, "O235": 1.649, "O228": 1.649}, "bond_angles_degrees": [98.7, 99.8, 100.5, 107.2, 123.1, 130.2], "iao_charge": 1.81, "iao_charge_in_the_clean_stack": 1.81}, {"atom": "O208", "bonds_angstrom": {"H274": 0.965, "Si178": 1.607}, "bond_angles_degrees": [120.8], "iao_charge": -0.86, "iao_charge_in_the_clean_stack": -0.92}], "new_bonds_angstrom": {"Si186–O235": 1.65, "O208–H274": 0.97}, "broken_bonds_angstrom": {"Si143–O235": 2.84, "Si186–O208": 2.91}, "largest_move_of_a_host_atom_angstrom": {"within 5 Å": 1.13, "beyond": 0.62}, "hirshfeld_spins": {"Si143": 0.51}, "hyperfine_couplings_MHz": [{"atom": "Si143", "isotope": "Si-29", "isotropic": -236.0, "principal_values": [-377.1, -165.7, -165.3]}, {"atom": "O235", "isotope": "O-17", "isotropic": -54.3, "principal_values": [-65.1, -48.9, -48.8]}, {"atom": "Si112", "isotope": "Si-29", "isotropic": -45.8, "principal_values": [-55.1, -42.0, -40.3]}, {"atom": "Si111", "isotope": "Si-29", "isotropic": -40.7, "principal_values": [-47.7, -38.1, -36.3]}], "localised_orbitals": [{"eV": 0.34, "spin": "up", "filling": 1.0, "share_on_the_near_atoms": 0.55, "largest_shares": {"Si143": 0.41}}], "included_correction_for_periodic_images_eV": 0.0, "near_atoms_angstrom": {"H274": [0.0, 0.0, 0.0], "O208": [0.27, -0.49, -0.79], "O233": [-1.11, 0.7, 1.25], "Si178": [1.81, -0.58, -1.22], "O239": [-2.5, -0.14, -0.6], "Si179": [-2.6, 0.11, 0.97], "O220": [2.62, -1.24, 0.01], "O228": [-0.8, 1.09, -2.69], "O199": [2.53, 0.86, -1.45], "Si186": [-2.18, 0.42, -2.08], "Si182": [-0.71, 1.51, 2.6], "O245": [0.68, 0.92, 3.18], "O241": [1.9, -1.37, 2.55], "O217": [1.82, -1.49, -2.57], "O215": [-2.7, -1.24, 1.84], "Si157": [2.7, -2.1, 1.36], "O251": [-0.51, -1.36, 3.4], "O273": [-2.47, -0.93, -2.93], "O235": [-3.17, 1.74, -2.12], "Si156": [-3.14, 3.24, -1.49], "Si128": [-2.26, 2.54, -5.22], "Si143": [-4.26, 1.46, -4.72], "Si123": [-4.29, -0.78, -5.26], "Si124": [5.41, 2.66, -5.26]}}, "change of HSE06's formation energy in a cell of twice the area, eV": 0.02, "higher_forms_without_the_electronic_search": {"HSE06": [{"eV_higher": 0.1, "net_spin_moment_mu_B": 1, "new_bonds_angstrom": {"Si139–O208": 1.66, "Si186–H274": 1.46}, "broken_bonds_angstrom": {"Si128–Si139": 3.35, "Si186–O208": 3.15}}], "r²SCAN": [{"eV_higher": 0.1, "net_spin_moment_mu_B": 1, "new_bonds_angstrom": {"Si186–O235": 1.65, "O208–H274": 0.97}, "broken_bonds_angstrom": {"Si143–O235": 2.84, "Si186–O208": 2.93}}, {"eV_higher": 0.17, "net_spin_moment_mu_B": 1, "new_bonds_angstrom": {"Si186–O235": 1.64, "O208–H274": 0.96}, "broken_bonds_angstrom": {"Si143–O235": 2.88, "Si186–O208": 3.61}}, {"eV_higher": 0.33, "net_spin_moment_mu_B": 1}]}}, {"charge": "−1", "formation_energy_eV": {"HSE06": 2.67, "HISS": 3.08, "r²SCAN": 2.32}, "in_HSE06": {"net_spin_moment_mu_B": 0, "atoms": [{"atom": "H274", "bonds_angstrom": {"Si186": 1.464}, "iao_charge": -0.19}, {"atom": "Si128", "bonds_angstrom": {"Si143": 2.328, "Si142": 2.352, "Si116": 2.368}, "bond_angles_degrees": [93.6, 104.4, 106.4], "iao_charge": -0.23, "iao_charge_in_the_clean_stack": -0.15}, {"atom": "Si139", "bonds_angstrom": {"O228": 1.713, "O208": 1.731, "Si131": 2.342, "Si129": 2.522}, "bond_angles_degrees": [90.2, 91.9, 100.3, 100.5, 108.0, 157.3], "iao_charge": 0.89, "iao_charge_in_the_clean_stack": 0.58}, {"atom": "Si186", "bonds_angstrom": {"H274": 1.464, "O228": 1.627, "O273": 1.63, "O239": 1.639}, "bond_angles_degrees": [106.7, 107.7, 108.9, 109.3, 111.0, 113.0], "iao_charge": 1.54, "iao_charge_in_the_clean_stack": 1.81}, {"atom": "O208", "bonds_angstrom": {"Si178": 1.619, "Si139": 1.731}, "bond_angles_degrees": [147.9], "iao_charge": -0.92, "iao_charge_in_the_clean_stack": -0.92}], "new_bonds_angstrom": {"Si139–O208": 1.73, "Si186–H274": 1.46}, "broken_bonds_angstrom": {"Si128–Si139": 2.65, "Si186–O208": 3.12}, "largest_move_of_a_host_atom_angstrom": {"within 5 Å": 2.01, "beyond": 0.98}, "included_correction_for_periodic_images_eV": 0.04, "near_atoms_angstrom": {"H274": [-0.58, -1.09, -0.92], "O233": [-1.35, 0.57, 1.14], "O220": [1.72, -1.04, -0.13], "Si186": [-1.72, -0.62, -1.72], "Si178": [2.03, -0.39, -1.62], "O208": [1.05, 0.68, -2.35], "Si182": [-0.88, 1.39, 2.44], "Si179": [-2.85, 0.01, 0.89], "O228": [-1.37, 0.68, -2.62], "O239": [-2.95, -0.31, -0.68], "Si157": [2.34, -1.9, 1.09], "O245": [0.51, 0.85, 3.07], "O241": [1.73, -1.43, 2.51], "O215": [-2.91, -1.31, 1.82], "O199": [3.41, 0.4, -1.32], "O251": [-0.69, -1.4, 3.41], "O217": [2.08, -1.67, -2.64], "Si139": [-0.04, 1.02, -3.64], "O273": [-2.15, -1.86, -2.69], "Si131": [-0.1, -0.85, -5.05], "Si129": [1.69, 2.43, -4.83], "Si128": [-1.82, 2.43, -5.01], "Si143": [-3.85, 1.65, -4.19], "Si142": [-2.19, 4.63, -4.26], "Si116": [-2.05, 2.57, -7.37]}}, "change of HSE06's formation energy in a cell of twice the area, eV": 0.01, "higher_forms_without_the_electronic_search": {"HSE06": [{"eV_higher": 0.21, "net_spin_moment_mu_B": 0, "new_bonds_angstrom": {"Si161–H274": 1.53}}], "r²SCAN": [{"eV_higher": 0.16, "net_spin_moment_mu_B": 0, "new_bonds_angstrom": {"Si161–H274": 1.53}}, {"eV_higher": 0.43, "net_spin_moment_mu_B": 0, "new_bonds_angstrom": {"Si186–H274": 1.52}}, {"eV_higher": 0.46, "net_spin_moment_mu_B": 0, "new_bonds_angstrom": {"Si178–H274": 1.47}}, {"eV_higher": 0.53, "net_spin_moment_mu_B": 0, "new_bonds_angstrom": {"Si175–H274": 1.53}}, {"eV_higher": 0.59, "net_spin_moment_mu_B": 0, "new_bonds_angstrom": {"Si159–H274": 1.53}}, {"eV_higher": 0.69, "net_spin_moment_mu_B": 0, "new_bonds_angstrom": {"Si167–H274": 1.53}}, {"eV_higher": 0.87, "net_spin_moment_mu_B": 0, "new_bonds_angstrom": {"Si186–O235": 1.64, "O208–H274": 0.97}, "broken_bonds_angstrom": {"Si143–O235": 2.87, "Si186–O208": 2.9}}]}}], "agreement_of_the_functionals": {"formation_energies_of_one_sign": "3 of 3"}, "run_times": ["r²SCAN relaxation in our DFT code, 29 runs (273 to 274 atoms): 68 to 849 s each on 16 vCPUs (AMD EPYC, Intel Xeon, Intel Xeon 6975P-C).", "search of the defect's forms with the learned potential PET-MAD, 2 runs (274 atoms): 657 to 795 s each on 16 vCPUs (AMD EPYC).", "r²SCAN single point with a search for lower states in our DFT code, 5 runs (273 to 274 atoms): 151 to 350 s each on 16 vCPUs (AMD EPYC, Intel Xeon).", "r²SCAN rough single points on the proposed forms in our DFT code, 8 runs (274 atoms): 92 to 486 s each on 16 vCPUs (AMD EPYC, Intel Xeon, Intel Xeon 6975P-C).", "relaxations with a learned potential, and not DFT, 12 runs (274 atoms): 5 to 17 s each on one shared H100.", "HSE06 relaxation in our DFT code, 5 runs (273 to 274 atoms): 334 to 875 s each on 16 vCPUs (AMD EPYC, AMD EPYC 9755).", "HSE06 single point with a search for lower states in our DFT code (273 atoms): 35 s on one H200.", "HSE06 single point with a search for lower states in our DFT code, 4 runs (274 atoms): 584 to 1,955 s each on 32 vCPUs (AMD EPYC, Intel Xeon).", "r²SCAN relaxation in our DFT code, 4 runs (273 to 274 atoms): 14 to 28 s each on one H100.", "r²SCAN single point with a search for lower states in our DFT code (274 atoms): 13 s on one H100.", "HSE06 relaxation in our DFT code, 4 runs (274 to 547 atoms): 23 to 77 s each on one H100.", "HISS single point with a search for lower states in our DFT code, 3 runs (274 atoms): 677 to 863 s each on 32 vCPUs (AMD EPYC, Intel Xeon).", "HISS single point with a search for lower states in our DFT code (273 atoms): 85 s on one H200.", "TASK single point with a search for lower states in our DFT code, 4 runs (273 to 274 atoms): 125 to 475 s each on 16 vCPUs (AMD EPYC, Intel Xeon).", "HSE06 relaxation in our DFT code (546 atoms): 43 s on one H200."]}